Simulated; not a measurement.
{"material": "amorphous SiO₂/largely crystalline HfO₂ with an oxide layer of 75% Sc and 25% Ta", "family": "dipole layers between amorphous silica and largely crystalline hafnia", "design": {"dopant": "Ta", "codopant": "Sc", "share": 75}, "added_cations_1e14_per_cm2": {"Sc": 5.44, "Ta": 1.81}, "method": "Learned potentials made this structure. NEP89 quenched the two films, and PET-MAD relaxed them, and then, with every mass set to 25 u, melted the middle of the stack at 5000 K, held it at 3200 K for 4.5 ps, cooled it to 1400 K in 9 ps and then to 100 K, and relaxed it. r²SCAN at 500 eV (PAW, Γ point, dipole correction) then relaxed it for up to 12 steps, towards 0.12 eV/Å. Atoms tagged 0 stayed where the potentials put them, and those tagged 2 moved as one body. The undoped stacks' and crystalline oxides' values were calculated beforehand in the DFT code, with the same PAW files. A threshold shift is the vacuum step of a blank, which is the same stack with a layer of HfO₂, less this stack's.", "check_against_measurements": "This method missed its check: for six elements, differences between mean shifts were 0.32 V off, where 0.25 was allowed and predicting no change gives 0.44. That supports a large change's direction, and not its size. The other quantities are unchecked. Measured with Sc alone, in other stacks: −0.05 V for a whole film of its oxide, with fixed charge taken out (Adachi et al., ECS Transactions 11(4), 157, 2007).", "limits": "There is no silicon channel, gate metal or fixed charge, and the layer was put at the interface by hand. The potentials have no explicit long-range electrostatics. PET-MAD's energies favour large dipoles more than r²SCAN's do, so it probably exaggerates differences between layers. The slab's free faces can set its gap. The melt's height is fixed by an assumed volume for each oxide, which the added thickness mostly repeats.", "note": "This is one small glass. Its step scatters from glass to glass by 0.6 to 1.2 V, depending on the layer, so only the mean of many is a prediction. A state's shares are as the DFT code divides it among the atoms, and another division would give other shares.", "zero_of_the_shifts": "The blank only adds HfO₂ to HfO₂, which should shift nothing, yet its vacuum step lies 0.26 ± 0.05 V from that of the stack with no layer, for an unknown cause. So the zero of these shifts is unsure by about that much, and those from the blank were mostly more negative than the measured ones. This layer's mean shift is negative from the blank and positive from the stack with no layer, so the calculation doesn't show which way it moves a threshold.", "threshold_shift_of_all_cells_V": {"mean": -0.131, "standard_error": 0.081, "cells": 126, "mean_from_the_stack_with_no_layer": 0.129}, "r2SCAN": {"vacuum_step_hafnia_less_silica_eV": -1.902, "slab_gap_eV": 3.756, "highest_filled_state_shares": {"Si": 0.01, "O": 0.94, "Hf": 0.02, "Sc": 0.03, "Ta": 0.0}, "lowest_empty_state_shares": {"Si": 0.0, "O": 0.41, "Hf": 0.53, "Sc": 0.04, "Ta": 0.02}, "threshold_shift_V": 0.286, "largest_force_left_eV_per_angstrom": 0.104, "dopants": {"Sc": {"effective_coordination_number": 4.68, "oxygen_bond_angstrom": 2.07, "share_of_its_oxygens_on_Si": 0.27, "share_of_its_oxygens_on_Hf": 0.77}, "Ta": {"effective_coordination_number": 4.97, "oxygen_bond_angstrom": 1.943, "share_of_its_oxygens_on_Si": 0.0, "share_of_its_oxygens_on_Hf": 1.0}}, "Si_O_Si_bridges": 42, "oxygens_on_one_Si": 12, "O_O_bonds": 0}, "structure_from_the_learned_potentials": {"cell_angstrom": [10.5, 10.5, 29.0], "elements": "Si O Si O O O O O O Si O O O O Si Si O Si O Si O O O O Si O Si Si O O Si O O Si Si Si O O O Si O Si O O O Si Si Si Si O O O O O O O O O O O Si Si O O Si O O Si O O O O Hf O O O O O O O O O O O Hf Hf Hf O Hf O O O O O Hf Hf O O Hf O Hf O O O Hf O O O O Hf Hf O O Hf O O O O Hf Hf O O Hf Hf O O Hf O O Hf O O O Hf Hf O O O Hf O Hf O Hf O Sc Sc Sc O O O O O O Ta O O Sc O O O O O O Ta Sc Sc", "tags": "1110101011001010111000011000011000001001101011011110011011100010000111001111212221121112122211122121222212112221222121112112111221111221122122221111111111111111111111", "positions_angstrom": [[5.064, 9.562, 11.795], [0.311, 0.729, 10.494], [0.46, 6.594, 10.54], [9.895, 1.526, 6.221], [6.2, 2.606, 12.294], [2.95, 8.216, 5.498], [4.265, 8.943, 13.03], [3.954, 6.67, 8.923], [1.464, 4.315, 12.885], [2.038, 2.987, 12.136], [7.539, 0.433, 5.452], [5.524, 9.154, 5.423], [4.294, 7.752, 17.075], [8.316, 4.594, 7.864], [7.894, 9.159, 11.456], [4.426, 3.384, 8.746], [3.61, 2.889, 12.518], [7.216, 4.453, 9.001], [1.839, 2.803, 10.508], [0.412, 2.685, 6.763], [1.203, 8.597, 7.41], [1.874, 0.763, 8.388], [1.94, 2.366, 6.347], [7.18, 5.795, 9.899], [8.107, 6.023, 11.191], [10.326, 4.081, 6.198], [7.068, 9.426, 5.894], [8.041, 10.284, 8.493], [0.317, 2.795, 8.392], [5.091, 8.721, 10.369], [3.071, 3.011, 16.354], [9.375, 7.399, 7.444], [2.1, 6.208, 6.993], [9.219, 7.242, 5.826], [4.06, 9.236, 6.153], [2.875, 1.327, 7.198], [1.279, 1.791, 12.847], [3.12, 4.274, 8.418], [8.546, 5.795, 5.501], [7.553, 3.208, 11.644], [6.626, 9.698, 12.284], [1.636, 7.568, 6.22], [7.872, 7.532, 11.632], [5.764, 4.244, 8.393], [7.625, 3.26, 10.051], [4.755, 2.184, 11.656], [8.265, 1.59, 6.329], [3.977, 8.323, 9.22], [0.988, 4.25, 14.468], [4.701, 2.909, 10.233], [7.707, 9.881, 9.994], [0.289, 7.352, 5.293], [3.415, 0.221, 6.154], [9.649, 5.694, 10.846], [2.622, 8.867, 9.896], [9.588, 9.929, 8.157], [7.675, 4.791, 12.28], [4.565, 0.6, 11.503], [9.305, 9.638, 12.009], [7.849, 1.303, 7.908], [10.303, 8.498, 8.207], [2.657, 5.803, 8.467], [1.415, 5.838, 9.505], [7.112, 9.356, 7.526], [8.732, 4.411, 6.32], [4.313, 8.902, 7.704], [8.168, 8.371, 5.292], [1.058, 1.761, 9.469], [1.108, 7.273, 11.809], [10.426, 8.012, 9.754], [4.19, 2.051, 7.844], [7.878, 3.098, 5.827], [7.804, 4.327, 17.797], [7.725, 6.454, 20.133], [0.841, 5.76, 20.12], [7.605, 2.234, 15.369], [0.763, 4.326, 23.707], [6.091, 3.103, 17.626], [4.265, 4.326, 23.707], [0.764, 9.575, 23.708], [9.516, 1.917, 21.698], [3.945, 3.289, 19.591], [9.342, 0.743, 18.453], [7.765, 9.574, 23.707], [9.249, 1.305, 16.389], [2.588, 6.587, 16.21], [2.65, 7.89, 19.714], [4.266, 9.575, 23.707], [2.526, 4.757, 19.162], [6.016, 9.892, 21.888], [6.013, 1.919, 21.698], [9.516, 9.892, 21.887], [4.599, 8.5, 19.789], [3.066, 4.516, 17.14], [7.995, 8.561, 16.607], [2.514, 8.424, 23.278], [4.262, 7.134, 23.645], [2.525, 9.74, 18.639], [9.516, 3.175, 23.28], [4.148, 6.374, 14.991], [4.265, 5.76, 22.177], [7.767, 4.325, 23.708], [7.767, 7.133, 23.648], [4.266, 1.885, 23.654], [9.716, 6.91, 19.52], [2.515, 4.644, 21.889], [0.486, 10.452, 16.613], [7.738, 10.455, 16.389], [9.516, 4.639, 21.885], [6.015, 3.174, 23.281], [9.516, 8.424, 23.279], [6.682, 8.337, 18.307], [0.765, 7.133, 23.651], [4.266, 0.513, 22.182], [2.509, 7.17, 21.694], [4.081, 6.046, 20.024], [0.766, 1.884, 23.653], [2.135, 8.452, 15.447], [5.768, 2.319, 19.472], [10.082, 0.924, 12.568], [2.517, 1.922, 21.699], [9.33, 3.032, 17.429], [0.356, 9.876, 18.583], [2.515, 3.176, 23.282], [0.788, 0.766, 20.053], [4.322, 0.786, 20.108], [5.922, 1.497, 16.313], [6.016, 4.642, 21.889], [6.016, 7.168, 21.696], [2.601, 1.599, 19.455], [6.104, 5.692, 18.212], [2.828, 1.859, 17.484], [6.527, 7.815, 15.481], [7.766, 0.51, 22.18], [0.765, 5.762, 22.178], [9.94, 3.804, 14.577], [9.442, 8.416, 18.13], [7.765, 1.883, 23.65], [0.767, 0.512, 22.181], [9.222, 5.661, 18.116], [7.767, 5.759, 22.178], [9.518, 7.167, 21.696], [6.015, 8.425, 23.277], [2.516, 9.896, 21.89], [8.077, 3.909, 14.404], [5.67, 6.194, 16.226], [1.199, 9.137, 11.2], [1.197, 5.676, 15.17], [1.052, 9.743, 13.163], [1.838, 3.124, 15.31], [4.447, 2.652, 15.593], [7.326, 4.995, 15.864], [9.871, 0.604, 14.551], [5.963, 7.068, 19.511], [1.232, 3.223, 19.33], [2.13, 6.656, 18.213], [4.526, 8.587, 14.953], [5.928, 0.736, 18.234], [0.689, 8.412, 19.946], [8.737, 2.417, 12.362], [9.581, 8.333, 15.266], [4.862, 10.26, 16.019], [7.738, 3.128, 19.62], [0.549, 9.402, 14.935], [9.753, 2.426, 19.463], [4.644, 9.609, 18.014]]}, "structure_after_r2SCAN": {"cell_angstrom": [10.5, 10.5, 29.0], "elements": "Si O Si O O O O O O Si O O O O Si Si O Si O Si O O O O Si O Si Si O O Si O O Si Si Si O O O Si O Si O O O Si Si Si Si O O O O O O O O O O O Si Si O O Si O O Si O O O O Hf O O O O O O O O O O O Hf Hf Hf O Hf O O O O O Hf Hf O O Hf O Hf O O O Hf O O O O Hf Hf O O Hf O O O O Hf Hf O O Hf Hf O O Hf O O Hf O O O Hf Hf O O O Hf O Hf O Hf O Sc Sc Sc O O O O O O Ta O O Sc O O O O O O Ta Sc Sc", "tags": "1110101011001010111000011000011000001001101011011110011011100010000111001111212221121112122211122121222212112221222121112112111221111221122122221111111111111111111111", "positions_angstrom": [[5.069, 9.587, 11.711], [0.324, 0.776, 10.488], [0.471, 6.622, 10.55], [9.895, 1.526, 6.221], [6.215, 2.588, 12.27], [2.95, 8.216, 5.498], [4.206, 9.085, 12.951], [3.954, 6.67, 8.923], [1.714, 4.511, 12.727], [2.104, 3.063, 12.081], [7.539, 0.433, 5.452], [5.524, 9.154, 5.423], [4.535, 8.094, 16.942], [8.316, 4.594, 7.864], [7.9, 9.214, 11.471], [4.426, 3.384, 8.746], [3.628, 2.751, 12.539], [7.21, 4.483, 8.992], [1.919, 2.802, 10.463], [0.412, 2.685, 6.763], [1.203, 8.597, 7.41], [1.874, 0.763, 8.388], [1.94, 2.366, 6.347], [7.195, 5.858, 9.845], [8.103, 6.086, 11.146], [10.326, 4.081, 6.198], [7.068, 9.426, 5.894], [8.041, 10.284, 8.493], [0.317, 2.795, 8.392], [5.134, 8.68, 10.339], [3.315, 3.353, 16.223], [9.375, 7.399, 7.444], [2.1, 6.208, 6.993], [9.219, 7.242, 5.826], [4.06, 9.236, 6.153], [2.875, 1.327, 7.198], [1.17, 2.047, 12.848], [3.12, 4.274, 8.418], [8.546, 5.795, 5.501], [7.532, 3.273, 11.653], [6.605, 9.702, 12.297], [1.636, 7.568, 6.22], [7.89, 7.587, 11.607], [5.764, 4.244, 8.393], [7.618, 3.31, 10.061], [4.785, 2.173, 11.61], [8.265, 1.59, 6.329], [3.998, 8.31, 9.207], [1.236, 4.536, 14.312], [4.694, 3.003, 10.255], [7.708, 9.934, 10.01], [0.289, 7.352, 5.293], [3.415, 0.221, 6.154], [9.653, 5.729, 10.859], [2.656, 8.882, 9.884], [9.588, 9.929, 8.157], [7.632, 4.876, 12.238], [4.648, 0.611, 11.293], [9.284, 9.72, 12.057], [7.849, 1.303, 7.908], [10.303, 8.498, 8.207], [2.657, 5.803, 8.467], [1.425, 5.861, 9.519], [7.112, 9.356, 7.526], [8.732, 4.411, 6.32], [4.313, 8.902, 7.704], [8.168, 8.371, 5.292], [1.086, 1.783, 9.454], [1.107, 7.323, 11.814], [10.434, 8.03, 9.756], [4.19, 2.051, 7.844], [7.878, 3.098, 5.827], [8.07, 4.666, 17.668], [7.978, 6.837, 20.017], [1.123, 6.157, 20.004], [7.85, 2.55, 15.287], [1.024, 4.729, 23.588], [6.332, 3.469, 17.503], [4.526, 4.73, 23.588], [1.025, 9.978, 23.589], [9.777, 2.32, 21.579], [4.192, 3.668, 19.459], [9.594, 1.098, 18.356], [8.026, 9.977, 23.588], [9.481, 1.617, 16.301], [2.816, 6.897, 16.06], [2.888, 8.241, 19.578], [4.527, 9.978, 23.588], [2.771, 5.126, 19.027], [6.276, 10.295, 21.769], [6.274, 2.322, 21.579], [9.777, 10.295, 21.768], [4.836, 8.861, 19.658], [3.304, 4.855, 17.004], [8.22, 8.884, 16.527], [2.775, 8.828, 23.159], [4.522, 7.538, 23.526], [2.768, 10.09, 18.512], [9.777, 3.578, 23.161], [4.398, 6.698, 14.877], [4.526, 6.163, 22.058], [8.028, 4.728, 23.589], [8.028, 7.536, 23.529], [4.527, 2.288, 23.536], [9.966, 7.28, 19.402], [2.776, 5.047, 21.77], [0.735, 10.799, 16.507], [7.973, 10.772, 16.335], [9.777, 5.042, 21.766], [6.276, 3.578, 23.162], [9.777, 8.827, 23.16], [6.919, 8.716, 18.207], [1.026, 7.536, 23.533], [4.528, 0.916, 22.063], [2.77, 7.574, 21.575], [4.334, 6.416, 19.893], [1.027, 2.287, 23.534], [2.343, 8.76, 15.364], [6.012, 2.688, 19.34], [10.074, 1.043, 12.492], [2.778, 2.325, 21.581], [9.589, 3.378, 17.31], [0.615, 10.236, 18.48], [2.776, 3.58, 23.163], [1.046, 1.146, 19.936], [4.57, 1.169, 20.0], [6.151, 1.843, 16.194], [6.277, 5.045, 21.771], [6.277, 7.571, 21.577], [2.858, 1.979, 19.337], [6.374, 6.062, 18.095], [3.094, 2.205, 17.365], [6.765, 8.134, 15.39], [8.027, 0.913, 22.061], [1.026, 6.165, 22.059], [10.18, 4.126, 14.444], [9.672, 8.795, 18.058], [8.026, 2.286, 23.531], [1.028, 0.915, 22.062], [9.461, 6.031, 18.007], [8.028, 6.162, 22.059], [9.779, 7.57, 21.577], [6.276, 8.828, 23.159], [2.777, 10.299, 21.772], [8.318, 4.198, 14.288], [5.918, 6.48, 16.099], [1.246, 9.173, 11.189], [1.475, 5.977, 14.973], [1.138, 9.953, 13.06], [2.074, 3.425, 15.187], [4.698, 3.018, 15.468], [7.584, 5.313, 15.748], [9.969, 0.786, 14.487], [6.201, 7.433, 19.39], [1.484, 3.599, 19.201], [2.366, 7.011, 18.066], [4.787, 8.889, 14.851], [6.132, 1.097, 18.106], [0.945, 8.783, 19.84], [8.755, 2.57, 12.39], [9.828, 8.566, 15.251], [5.116, 10.595, 15.877], [7.991, 3.487, 19.492], [0.737, 9.679, 14.871], [10.009, 2.792, 19.344], [4.87, 9.953, 17.872]]}, "run_times": ["melt and quench of 2 cells with the learned potential PET-MAD, 64 runs (166 atoms): 2,144 to 5,477 s each on 4 vCPUs (AMD EPYC, Intel Xeon).", "r²SCAN relaxation, 127 runs (166 atoms): 121 to 1,001 s each on 16 vCPUs (AMD EPYC, Intel Xeon).", "HSE06 single point, 4 runs (166 atoms): 422 to 528 s each on 16 vCPUs (AMD EPYC)."]}